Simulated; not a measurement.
{"formula": "Cs2AgCuBr4", "space_group": "Fddd", "property": "refractive index and optical absorption", "method": {"name": "r²SCAN+rVV10 by independent particles, moved to HSE06's gap, without excitons, local fields, phonons or spin–orbit coupling", "program": "dft", "known_error": "In our tests on 54 crystals with direct gaps over 1.2 eV, it missed the refractive index measured below the gap by 3% on average, while Abbe numbers were about a quarter too high, and absorption near the edge was often only half the measured."}, "notes": ["The onsets share the error of HSE06's gap. In our tests on 80 compounds of Cu or Ag, HSE06 missed the measured gap by 0.35 eV on average, and was usually too narrow.", "The remaining notes are on the crystal's structure and ground state.", "r²SCAN binds monovalent Cu in halides too weakly against divalent Cu and the metal, by 0.3 to 0.5 eV for each Cu atom in our tests against measurement. So it makes the real CuCl, CuBr and CuI unstable, and halides with less Cu too stable.", "r²SCAN+rVV10 puts Cu's and Ag's filled d levels too high, so such a compound's gap is typically 1 to 2 eV too narrow, and can close."], "values": {"refractive_index_at_long_wavelengths": 1.79, "electronic_permittivity": 3.22, "refractive_index_at_589_nm": 1.83, "refractive_index_at_589_nm_by_polarisation": {"along a": 1.84, "along b": 1.83, "along c": 1.82}, "birefringence_at_long_wavelengths": 0.024, "birefringence_at_589_nm": 0.023, "abbe_number": 30, "onset_of_direct_absorption_at_1_per_μm_eV": 3.68, "onset_above_band_gap_eV": 0.16, "onset_of_direct_absorption_at_10_per_μm_eV": 5.35, "direct_absorption_at_589_nm_per_μm": 0, "efficiency_of_an_ideal_solar_cell_0.5_μm_thick_by_direct_absorption_percent": 0.7}, "structure": {"origin_choice": 2, "cell": {"a": 5.839, "b": 14.502, "c": 25.63}, "sites": [["Cs", "16g", 0.125, 0.125, 0.3026], ["Ag", "8a", 0.125, 0.125, 0.125], ["Cu", "8b", 0.125, 0.125, 0.625], ["Br", "32h", 0.1028, 0.2685, 0.8178]], "relaxed_in": "r²SCAN+rVV10", "starting_structure": "a calculated one from the Alexandria database"}, "ground_state": {"method": "r²SCAN+rVV10", "program": "dft", "energy_above_hull_meV_per_atom": 35, "magnetic_order": "none"}, "notes_on_the_results": {"notes": ["Every transition is moved up by 1.26 eV, which makes the least direct gap 3.52 eV, as in HSE06. That is also its band gap.", "The transition across r²SCAN+rVV10's least direct gap, at Γ, is weak: its Kane energy 2|p|²/m is 0.28 eV, as a mean over polarisations (0.85 along a, 0.00 along b and 0.00 along c). That is summed over the 2 transitions within about 0.03 eV of the lowest. The first transition at that point whose mean Kane energy is 1 eV or more lies 2.61 eV higher.", "Some polarisation reaches 1 per μm at 3.61 eV, and at 3.77 eV all of them do, a spread of 0.16 eV. By axis, it is first reached at 3.61 eV along a, 3.77 eV along b and 3.63 eV along c.", "Up to 11 eV, the mean ε₂, smoothed by 0.1 eV, has a peak of 5.0 at 9.1 eV."]}, "run_times": {"this_property": ["HSE06 single point with band energies (16 atoms, 24 k-points, bands at 1 k-point): 35 s on 32 vCPUs (Intel Xeon).", "r²SCAN+rVV10 single point with independent-particle optics (16 atoms, 40 k-points, 177 bands, k·p interpolation between the k-points): 93 s on 4 vCPUs (Intel Xeon).", "r²SCAN+rVV10 single point with independent-particle optics (16 atoms, 40 k-points, 1 k-point for the optics, 32 empty bands): 59 s on 4 vCPUs (Intel Xeon).", "Together these used 29 vCPU-minutes."]}}